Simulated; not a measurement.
{"title": "The residual resistivity of RuSi (CsCl type) with a long-range order of 0.91", "composition, at.%": {"Si": 50.0, "Ru": 50.0}, "the perfect crystal": "RuSi (CsCl type), Pm-3m (221)", "series": ["The residual resistivity of RuSi (CsCl type) as it loses its order", "The residual resistivity of silicides with a long-range order of about 0.9"], "method": "The Kubo–Greenwood formula, summed by our own script on the levels and velocities of plane-wave PAW DFT in VASP 6.6.1, in r²SCAN, PBEsol and LDA, all on structures that PBEsol relaxed at 400 eV on 2×2×2 k-points. Each method has one self-consistent run on each cell, on 8 other inequivalent k-points, at 400 eV, with a Gaussian smearing of 0.1 eV and the PBE PAW datasets Si and Ru. The runs have no spin, and no moments were tried. A periodic cell conducts perfectly by itself, so each one's conductivity, as a mean over directions, was summed with an added scattering rate η of 0.1 to 0.5 eV (a Lorentzian's half width), and fitted to 1/(ρ + aη) + cη. The result is the cells' mean ρ, and the extrapolation is our own. The atoms are at rest, so it leaves out phonons, as well as grain boundaries, surfaces, spin–orbit coupling and localisation beyond the cell.", "structures found by": "Three supercells of different shapes each had 106 Si and 106 Ru sites. In each, 5 random atoms of each element swapped places. The long-range order is 1 less the shares of each element's sites that hold the other, so that 0 is random. Each cell was shaken and relaxed on the learned potential PET-MAD, and PBEsol then relaxed its atoms and its cell. The disorder is frozen in, and wasn't annealed. We didn't calculate whether the crystal would hold so much, or would hold it in this form, so a real film may instead have other defects, clusters or a second phase.", "our tests": "We compared about 680 of our results with about 3 defects for each 100 sites, in PBEsol, with the dilute limit by another method and program, which they needn't match exactly. In hosts with ample carriers, about 530 defects with no spin gave a median of 0.99 times that limit, with four fifths between 0.78 and 1.22 times, and all between 0.3 and 2.5. Another 70 weak scatterers, whose limit is under 5 µΩ·cm, gave 0.8 to 2.3 times, and 34 that were run with spin 0.2 to 1.9. In semimetals and other hosts with few carriers, 46 gave 0.1 to 3.3 times. That leaves out the cases that we call unresolved and ten whose guests lay in another place, and no larger amount was compared. The functionals share these errors, so their spread is no bound on them.", "lab check": "This method narrowly passed its lab check on crystals. r²SCAN (or PBEsol, for three with moments) was off by a factor of 1.32 on average, where our limit for passing is 1.35, against the measured residual resistivities of 21 crystals with 2 to 26% of vacancies or solutes. It gave 0.6 to 1.3 times the measured value, but 3.5 times for one nitride whose perfect crystal is unstable. It put in the right order all ten pairs that differ only in amount, and whose measured values differ by over 20%. None had interstitials or exchanged atoms, and none was of NiAl, TiN, Ru, Mo, Rh or Ir.", "results": {"r²SCAN": {"the residual resistivity, in µΩ·cm": 129, "the same from each cell alone, µΩ·cm": [120, 148, 119], "the same from η of 0.2 to 0.6 eV, µΩ·cm": 140, "the same for the perfect crystal, which should give zero, µΩ·cm": 2.0, "states at the Fermi level, per eV and atom": 0.19, "the perfect crystal's states there": 0.12, "energy over the perfect crystal, eV per atom": 0.132}, "PBEsol": {"the residual resistivity, in µΩ·cm": 113, "the same from each cell alone, µΩ·cm": [101, 114, 123], "the same from η of 0.2 to 0.6 eV, µΩ·cm": 123, "the same for the perfect crystal, which should give zero, µΩ·cm": 1.7, "states at the Fermi level, per eV and atom": 0.23, "the perfect crystal's states there": 0.14, "energy over the perfect crystal, eV per atom": 0.129}, "LDA": {"the residual resistivity, in µΩ·cm": 107, "the same from each cell alone, µΩ·cm": [97.7, 102, 121], "the same from η of 0.2 to 0.6 eV, µΩ·cm": 116, "the same for the perfect crystal, which should give zero, µΩ·cm": 1.7, "states at the Fermi level, per eV and atom": 0.24, "the perfect crystal's states there": 0.14, "energy over the perfect crystal, eV per atom": 0.129}}, "the methods' range, as % of their mean": 19, "each element's rough share of the states at the Fermi level within the atoms' spheres, in r²SCAN, %": {"Si": 15, "Ru": 85}, "the relaxed cells, in PBEsol": {"density, g/cm³": 8.55, "the perfect crystal's density, g/cm³": 8.67, "swelling over the perfect crystal with as many sites, % by volume (unsure by 0.5 points or more)": 1.3, "the largest principal strain of any cell against the perfect crystal, at equal volumes, % (unsure by up to 2 points)": 0.8, "rms move of the atoms from their sites, Å": 0.18, "shortest and typical distance from an atom of the first element to the nearest of the second, Å": {"Ru–Ru": [2.44, 2.87], "Ru–Si": [2.25, 2.47], "Si–Si": [2.21, 2.82]}}, "the first cell": {"vectors, Å": [[0.015, -11.789, 5.833], [2.916, -5.896, -11.66], [14.57, 2.931, 2.921]], "atoms, Å": [["Si", 4.38, -10.33, -7.3], ["Si", 4.31, -16.19, -4.35], ["Si", 4.38, -13.26, -4.36], ["Si", 4.38, -13.24, -1.44], ["Si", 4.38, -10.33, -4.36], ["Si", 4.42, -10.36, -1.49], ["Si", 4.45, -10.38, 1.54], ["Si", 4.37, -10.26, 4.38], ["Si", 4.41, -7.42, -7.3], ["Si", 4.4, -7.4, -4.37], ["Si", 4.38, -7.35, -1.45], ["Si", 4.41, -7.32, 1.47], ["Si", 2.94, -8.91, 0.02], ["Si", 4.38, -7.35, 4.38], ["Si", 4.32, -4.35, -7.36], ["Si", 4.38, -4.32, -4.31], ["Si", 4.28, -4.53, -1.56], ["Si", 4.36, -4.46, 1.54], ["Si", 7.29, -10.33, -7.26], ["Si", 4.4, -13.26, 1.47], ["Si", 4.36, -1.32, -1.47], ["Si", 4.54, -1.44, 1.42], ["Si", 7.28, -16.18, -4.37], ["Si", 7.3, -13.24, -4.38], ["Si", 7.31, -13.26, -1.45], ["Si", 7.31, -10.32, -4.36], ["Si", 7.3, -10.35, -1.45], ["Si", 7.31, -10.34, 1.47], ["Si", 7.26, -10.23, 4.37], ["Si", 7.29, -7.41, -7.3], ["Si", 7.27, -7.43, -4.35], ["Si", 7.26, -7.43, -1.45], ["Si", 7.35, -7.4, 1.47], ["Si", 7.29, -7.35, 4.41], ["Si", 10.24, -13.25, -4.38], ["Si", 7.33, -4.37, -7.37], ["Si", 7.3, -4.37, -4.31], ["Si", 5.84, -5.77, -5.86], ["Si", 7.4, -4.53, -1.49], ["Si", 7.27, -4.33, 1.48], ["Si", 10.21, -10.3, -7.25], ["Si", 7.3, -13.26, 1.49], ["Si", 7.54, -1.49, -1.31], ["Si", 5.69, -3.13, -0.24], ["Si", 10.31, -7.42, -7.44], ["Si", 10.21, -4.41, -10.11], ["Si", 10.24, -13.27, -1.44], ["Si", 10.22, -10.31, -4.37], ["Si", 10.21, -10.36, -1.46], ["Si", 10.21, -10.3, 1.47], ["Si", 10.23, -10.37, 4.36], ["Si", 10.15, -7.41, -4.38], ["Si", 10.19, -7.42, -1.39], ["Si", 10.2, -7.37, 4.34], ["Si", 13.12, -13.27, -4.36], ["Si", 10.16, -4.4, -7.31], ["Si", 10.15, -4.43, -4.4], ["Si", 10.29, -4.49, -1.57], ["Si", 10.28, -4.66, 1.5], ["Si", 10.16, -4.37, 4.35], ["Si", 10.22, -1.47, -4.33], ["Si", 10.0, -1.53, 1.36], ["Si", 10.19, 1.49, 1.45], ["Si", 13.28, -13.31, -1.34], ["Si", 13.08, -10.35, -4.34], ["Si", 13.08, -10.3, -1.47], ["Si", 13.08, -10.3, 1.51], ["Si", 13.16, -10.33, 4.38], ["Si", 13.11, -7.38, -4.49], ["Si", 13.14, -7.38, -1.49], ["Si", 13.05, -7.4, 1.46], ["Si", 13.13, -7.4, 4.44], ["Si", 13.09, -7.37, 7.38], ["Si", 13.06, -4.61, -7.3], ["Si", 12.98, -4.43, -4.34], ["Si", 13.18, -4.45, -1.52], ["Si", 13.15, -4.44, 1.48], ["Si", 13.13, -4.45, 4.38], ["Si", 16.03, -10.38, -4.35], ["Si", 13.14, -1.47, -4.41], ["Si", 13.04, -1.49, -1.48], ["Si", 13.01, -1.63, 1.28], ["Si", 12.93, -1.59, 4.48], ["Si", 13.11, 1.55, 1.41], ["Si", 16.13, -4.39, -7.42], ["Si", 16.03, -10.31, -1.47], ["Si", 16.04, -10.26, 1.51], ["Si", 1.47, -13.25, 1.48], ["Si", 16.08, -7.5, -4.31], ["Si", 16.01, -7.37, -1.44], ["Si", 1.41, -10.32, -1.49], ["Si", 1.43, -10.34, 1.51], ["Si", 1.48, -10.29, 4.4], ["Si", 16.2, -4.33, -4.19], ["Si", 14.82, -5.77, -5.59], ["Si", 16.04, -4.43, -1.45], ["Si", 1.45, -7.31, -1.47], ["Si", 1.44, -7.33, 1.47], ["Si", 4.36, -13.28, -7.26], ["Si", 15.9, -1.47, -4.56], ["Si", 1.46, -4.39, -4.4], ["Si", 1.51, -4.42, -1.5], ["Si", 1.48, -4.4, 1.48], ["Si", 1.44, -1.48, -1.36], ["Si", 4.39, -7.41, -10.25], ["Si", 14.37, -0.25, 2.86], ["Ru", 17.49, -8.87, -5.82], ["Ru", 2.93, -17.62, -5.82], ["Ru", 2.91, -14.7, -5.82], ["Ru", 2.94, -14.63, -2.9], ["Ru", 2.92, -11.78, -5.8], ["Ru", 2.92, -11.75, -2.9], ["Ru", 2.92, -11.72, 0.02], ["Ru", 2.93, -11.77, 2.93], ["Ru", 2.84, -8.9, -8.73], ["Ru", 2.92, -8.85, -5.8], ["Ru", 2.94, -8.82, -2.87], ["Ru", 2.94, -8.83, 2.87], ["Ru", 2.98, -6.0, -8.73], ["Ru", 3.05, -5.86, -5.82], ["Ru", 2.94, -5.9, -2.96], ["Ru", 2.9, -5.84, 0.0], ["Ru", 2.91, -5.91, 2.92], ["Ru", 2.92, -2.92, -5.81], ["Ru", 2.95, -2.91, -2.88], ["Ru", 3.13, -2.91, 0.01], ["Ru", 2.9, 0.02, 0.03], ["Ru", 5.82, -14.72, -5.83], ["Ru", 5.84, -14.72, -2.91], ["Ru", 5.82, -11.8, -5.83], ["Ru", 5.84, -11.8, -2.91], ["Ru", 5.83, -11.8, 0.01], ["Ru", 5.87, -11.79, 2.94], ["Ru", 5.82, -8.84, -8.75], ["Ru", 5.81, -8.88, -5.82], ["Ru", 5.83, -8.86, -2.9], ["Ru", 5.77, -8.84, 0.0], ["Ru", 5.83, -8.82, 2.89], ["Ru", 5.81, -8.72, 5.82], ["Ru", 5.84, -5.88, -8.7], ["Ru", 5.84, -5.91, -2.93], ["Ru", 5.8, -5.81, -0.01], ["Ru", 5.84, -5.89, 2.91], ["Ru", 5.83, -2.95, -5.8], ["Ru", 5.86, -2.95, -2.79], ["Ru", 7.03, -1.8, 1.03], ["Ru", 5.81, -2.99, 3.07], ["Ru", 5.79, 0.26, 0.0], ["Ru", 8.76, -14.72, -2.93], ["Ru", 8.75, -11.74, -5.83], ["Ru", 8.75, -11.8, -2.92], ["Ru", 8.75, -11.84, 0.0], ["Ru", 8.75, -11.78, 2.89], ["Ru", 8.7, -8.83, -5.77], ["Ru", 8.74, -8.87, -2.89], ["Ru", 10.22, -7.35, 1.46], ["Ru", 8.71, -8.96, 0.0], ["Ru", 8.73, -8.88, 2.94], ["Ru", 8.76, -8.72, 5.84], ["Ru", 8.75, -5.89, -8.72], ["Ru", 8.5, -5.87, -5.82], ["Ru", 8.74, -5.94, -2.95], ["Ru", 8.66, -6.09, -0.06], ["Ru", 8.71, -5.92, 2.98], ["Ru", 8.73, -2.95, -5.84], ["Ru", 10.08, -1.49, -1.2], ["Ru", 8.76, -2.99, -2.94], ["Ru", 8.98, -3.37, 0.04], ["Ru", 13.46, -7.02, -6.94], ["Ru", 8.75, -3.02, 2.91], ["Ru", 8.67, 0.29, 0.0], ["Ru", 11.68, -14.73, -2.9], ["Ru", 11.67, -11.73, -5.82], ["Ru", 11.66, -11.8, -2.91], ["Ru", 11.68, -11.83, -0.02], ["Ru", 11.69, -11.79, 2.88], ["Ru", 11.63, -8.83, -5.83], ["Ru", 11.65, -8.84, -2.91], ["Ru", 11.66, -8.92, -0.02], ["Ru", 11.7, -8.88, 2.96], ["Ru", 11.67, -8.85, 5.84], ["Ru", 11.69, -5.91, -8.79], ["Ru", 11.36, -5.89, -5.85], ["Ru", 11.68, -5.93, -2.96], ["Ru", 11.75, -5.97, -0.07], ["Ru", 11.76, -5.92, 2.98], ["Ru", 11.68, -5.99, 5.87], ["Ru", 11.68, -2.98, -5.86], ["Ru", 11.68, -2.96, -2.95], ["Ru", 11.78, -3.14, -0.08], ["Ru", 11.65, -3.02, 2.86], ["Ru", 11.75, 0.07, -0.07], ["Ru", 11.8, -0.08, 2.69], ["Ru", 15.81, -13.32, -1.21], ["Ru", 14.56, -14.86, -2.92], ["Ru", 14.55, -11.76, -2.9], ["Ru", 14.57, -11.49, 0.05], ["Ru", 14.61, -11.79, 2.95], ["Ru", 14.58, -9.08, -5.79], ["Ru", 14.56, -8.84, -2.91], ["Ru", 14.55, -8.72, 0.01], ["Ru", 14.59, -8.82, 2.95], ["Ru", 14.6, -8.85, 5.86], ["Ru", 14.6, -5.92, -2.99], ["Ru", 14.61, -5.83, -0.01], ["Ru", 14.65, -5.87, 2.92], ["Ru", 14.61, -5.91, 5.84], ["Ru", 14.59, -3.42, -5.82], ["Ru", 14.63, -2.94, -2.95], ["Ru", 14.64, -2.92, -0.03], ["Ru", 14.57, -2.88, 2.92], ["Ru", 14.62, 0.01, 0.08]]}, "run_times": ["relaxations with the learned potential PET-MAD, and not DFT, 4 runs (212 atoms): 35 to 86 s each on 4 vCPUs (AMD EPYC, Intel Xeon).", "PBEsol relaxation, in VASP, 5 runs (212 atoms): 320 to 3,099 s each on 32 vCPUs (AMD EPYC, Intel Xeon).", "r²SCAN single point with optical matrix elements, in VASP, 6 runs (212 atoms): 1,211 to 2,813 s each on 32 vCPUs (AMD EPYC).", "PBEsol single point with optical matrix elements, in VASP, 6 runs (212 atoms): 935 to 2,786 s each on 32 vCPUs (AMD EPYC).", "LDA single point with optical matrix elements, in VASP, 6 runs (212 atoms): 882 to 2,272 s each on 32 vCPUs (AMD EPYC)."]}